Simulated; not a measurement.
{"fragment": "Ni(CH2CHCH2)(CH2CHCH)", "formula": "NiC6H9", "face": "NiSi(111)", "about": "Part of a network of reactions for the thermal atomic layer deposition of NiSi on itself. The slab was cut from the crystal at rev-vdW-DF2's lattice (a = 5.156, b = 3.364, c = 5.600 Å), and is 8.2 Å thick, with its lowest 57% of atoms held and Ni and Si outermost. In rev-vdW-DF2 it had the lowest surface energy, by only 1 to 3%, of 39 endings of 9 low-index faces that aren't polar, each in its smallest cell, at chemical potentials midway between those of the film's equilibria with its two neighbouring solids. In rev-vdW-DF2's tests of this slab with Cl, CO and an adatom, a finer k-mesh than the energies' moved an energy of adsorption by up to 0.01 eV (0.8%), a wider cell (where the site was the same) by 0.009 eV (0.7%), and more held layers by 0.03 eV (2.3%), where the percentages are of those energies' mean size.", "method": "Plane-wave PAW DFT. rev-vdW-DF2 made the structures and vibrations, from starts that learned potentials proposed, and r²SCAN+rVV10, optB88-vdW and RPBE are single points on those structures. optB88-vdW is close kin to rev-vdW-DF2, so their agreement shows little, and RPBE has no dispersion, so it binds large fragments too weakly. A star marks what is adsorbed. Each fragment is alone in its cell on a clean face, where a film that grows is crowded and rough. Energies are electronic, with no zero-point energy unless they say so. The slab is Ni42Si48, with its lowest 51 atoms held, in a cell of 1.16 nm² by 25 Å, with a dipole correction. Its k-mesh is 2×2 shifted for structures and 3×3 shifted for energies, which are extrapolated from a Gaussian smearing of 0.2 eV. Each energy had a search for lower electronic states. rev-vdW-DF2's also tested for a magnet, and the other methods have spin only where it found one. Free molecules and solids were relaxed in rev-vdW-DF2 too, in cells and meshes of their own, and each method has one cutoff for them and the slab. Atoms count as bonded within 1.22 times the sum of their covalent radii plus 0.1 Å, and hollows of different stacking aren't told apart. Wavenumbers are with the slab held still, so by the reduced mass the stretch of a bond to one of its atoms is too low, by up to about half where that atom is much the lighter.", "search": "The learned potential PET-MAD relaxed 112 starts, which were made by docking it at random sites. It then tried 96 changes to the lowest. Another learned potential relaxed 144 more starts. DFT relaxed 5 of the proposed structures.", "known_errors": ["Against 9 binding energies of H, O and small molecules on Ru, Rh and Ir, derived from measurements, the mean absolute error was 0.33 eV (29% of the mean size) in rev-vdW-DF2, 0.49 (43%) in r²SCAN+rVV10, 0.33 (29%) in optB88-vdW and 0.29 (25%) in RPBE. In rev-vdW-DF2, all of them were too strong. RPBE's error is mostly that of NH₃ and two alkanes, which it binds too weakly or not at all. In rev-vdW-DF2, 7 differences between them of over 0.2 eV (0.61 on average) were 25% off, and 100% had the right sign. So rev-vdW-DF2 missed our pass mark (0.2 eV and 25%, with differences under 50% off and 85% right in sign). Trends between faces are barely tested. No measured case had a halogen, a precursor or a large ligand, or was on Mo or a compound.", "In all 26 whole reactions that were checked against tabulated enthalpies (of metal halides, carbonyls and RuO₄), all four methods put the way from the gaseous precursor to the film too far uphill, by a mean 1.6 to 1.9 eV a molecule (47% to 57% of the mean size). Their spread doesn't show this error, and how it's shared among the steps is unknown.", "A random 75 early fragments were searched again, about three times as hard and from another seed. In rev-vdW-DF2 that found a state over 0.1 eV lower (3% of a mean formation energy) in 6 of them, by at most 0.8 eV. The larger ones among them had had about 50 to 65 starts on PET-MAD, where later ones have 112."], "first_starts_that_became_something_else_on_PET-MAD": {"Ni(CH2CHCH2)* + CH2CHCH*": 11, "Ni(CH2CHCH)* + CH2CHCH2*": 4, "NiH(CH2CCH2)(CH2CHCH)*": 1}, "formation_energy_eV": {"reaction": "Ni(solid) + 6 CH4(g) → Ni(CH2CHCH2)(CH2CHCH)* + 7.5 H2(g)", "rev-vdW-DF2": 4.01, "r²SCAN+rVV10": 4.37, "optB88-vdW": 3.95, "RPBE": 5.86, "range": "1.91 eV, 42% of their mean size (0.42 eV without RPBE)", "signs": "agree"}, "in_rev-vdW-DF2": {"bonded": "Ni to 1 Ni and 3 Si; C to 1 Si (×3)", "bonds_to_the_slab_Å": {"Ni1–Si(s)": [2.29, 2.3, 2.32], "Ni1–Ni(s)": [2.62], "C7–Si(s)": [1.94], "C10–Si(s)": [2.01], "C14–Si(s)": [1.96]}, "own_bonds_Å": {"Ni1–C2": 2.16, "C2–C5": 1.38, "C5–C7": 1.5, "Ni1–C10": 2.06, "C10–C12": 1.38, "C12–C14": 1.48}, "bader_charge_e": -1.8, "bader_charges_e": {"Ni1": -0.07, "C2": -0.12, "C5": -0.06, "C7": -0.59, "C10": -0.62, "C12": -0.02, "C14": -0.6}, "work_function_eV": {"clean": 4.92, "with_it": 4.07}, "d_band_centre_of_the_bonded_atoms_when_clean_eV": -1.9, "largest_move_of_a_slab_atom_Å": 0.2, "poses_and_their_eV_above_it_on_the_structures_mesh": [["Ni to 1 Ni and 3 Si; C to 1 Si (×3)", 0.0], ["Ni to 1 Ni and 2 Si; C to 1 Si (×3)", 0.31], ["Ni to 1 Ni and 3 Si; C to 1 Si (×2); C to 1 Ni", 0.34], ["Ni to 3 Si; C to 1 Si (×2)", 0.43], ["Ni to 1 Ni and 3 Si; C to 1 Si (×3)", 0.49]], "structure_Å": "Ni1 0.00 0.00 0.99; C2 -0.96 0.13 2.93; H3 -0.12 -0.20 3.54; H4 -1.23 1.19 3.01; C5 -1.85 -0.78 2.43; H6 -1.59 -1.85 2.50; C7 -3.24 -0.50 1.96; H8 -3.94 -1.22 2.41; H9 -3.56 0.52 2.24; C10 1.89 -0.03 1.83; H11 2.02 -0.97 2.38; C12 2.60 1.03 2.35; H13 3.23 0.80 3.22; C14 2.71 2.42 1.85; H15 1.73 2.90 1.72; H16 3.32 3.04 2.53; Si(s) -1.06 -1.32 -0.58; Ni(s) -1.83 0.99 -0.59; Si(s) 0.26 1.82 -0.37; Si(s) 1.96 -0.36 -0.15; Si(s) -3.36 -0.62 0.03; Si(s) 3.46 2.52 0.05"}, "run_times": ["a search for a fragment's poses with the learned potential PET-MAD (106 atoms): 1,511 s on 16 vCPUs (Intel Xeon).", "relaxations with a learned potential, and not DFT (106 atoms): 29 s on one shared H100.", "rev-vdW-DF2 relaxation of a slab, 6 runs (90 to 106 atoms): 40 to 246 s each on 16 vCPUs (AMD EPYC).", "rev-vdW-DF2 single point on a slab, with a search for lower electronic states, 3 runs (90 to 106 atoms): 27 to 339 s each on 16 vCPUs (AMD EPYC).", "r²SCAN+rVV10 single point on a slab, with a search for lower electronic states, 2 runs (90 to 106 atoms): 126 to 242 s each on 16 vCPUs (AMD EPYC).", "optB88-vdW single point on a slab, with a search for lower electronic states, 2 runs (90 to 106 atoms): 44 to 90 s each on 16 vCPUs (AMD EPYC).", "RPBE single point on a slab, with a search for lower electronic states, 2 runs (90 to 106 atoms): 29 to 52 s each on 16 vCPUs (AMD EPYC).", "rev-vdW-DF2 force constants of an adsorbate by finite differences in the DFT code, 3 runs (106 atoms): 639 to 696 s each on 16 vCPUs (AMD EPYC)."]}